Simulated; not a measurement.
{"formula": "Cu2CoB2O6", "space_group": "P2_1/c", "property": "surface energy and band edges", "of": {"face": "(1 0 -2)", "termination": "O, with O at 0.30 Å and Cu2CoBO2 at 0.60 Å beneath it as cut"}, "method": {"name": "r²SCAN+U (U = 2.3 eV on Co) on a slab", "program": "dft", "known_error": "Magnets with a gap are untested, and on ten faces of other crystals ionisation energies were on average 0.8 eV too low in r²SCAN and 0.4 eV off in HSE06, and up to 1.7 and 1.1 too low. No slab in those tests had a U."}, "notes": ["The slab was started in the crystal's magnetic order, and no other was tried at the face.", "The band edges are the crystal's own, and leave out the face's states in the gap.", "The moments are sizes, for each element's outermost atoms, however deep those lie. Each is within a sphere whose radius is about 0.4 of its atom's shortest bond, so a change in that bond at the face changes the value by that alone.", "The slab is bare and stoichiometric. A learned potential (PET-OMat) chose its cut and starting positions, from which r²SCAN+U relaxed it, with its middle held. A reconstruction may have been missed.", "The remaining notes are on the crystal's structure and ground state.", "r²SCAN binds monovalent Cu in oxides too weakly against divalent Cu and the metal, by about 0.1 eV for each Cu atom in our test against measurement. So it makes Cu₂O unstable against CuO and Cu, though the real one is stable.", "r²SCAN+U can choose the wrong magnetic order, or give one to a crystal that really has none."], "caution": "Some of these results are doubtful; see the notes after them.", "values": {"surface_energy_J_per_m2": 0.3, "ionisation_energy_eV": 5.88, "electron_affinity_eV": 4.52, "gap_at_face_eV": 0.84, "filled_surface_states_above_valence_top_eV": 0.51, "tensile_surface_stress_averaged_over_directions_N_per_m": 1.0, "outer_atoms_move_out_from_slab_middle_A": {"O": -0.11}, "moment_within_spheres_of_topmost_atoms_μB": {"Cu": 0.65, "Co": 2.56}, "their_moment_within_spheres_in_the_crystal_μB": {"Cu": 0.67, "Co": 2.63}}, "structure": {"cell": {"a": 3.243, "b": 14.854, "c": 9.137, "beta": 93.91}, "sites": [["Cu", "4e", 0.1647, 0.2414, 0.1227], ["Cu", "4e", 0.1836, 0.0438, 0.6382], ["Co", "4e", 0.3213, 0.6365, 0.6257], ["B", "4e", 0.3093, 0.652, 0.0957], ["B", "4e", 0.3681, 0.0806, 0.1638], ["O", "4e", 0.1597, 0.1559, 0.7388], ["O", "4e", 0.1917, 0.117, 0.0374], ["O", "4e", 0.1737, 0.5727, 0.0376], ["O", "4e", 0.2657, 0.7329, 0.0292], ["O", "4e", 0.4258, 0.5054, 0.7008], ["O", "4e", 0.489, 0.1522, 0.2627]], "relaxed_in": "r²SCAN+U (U = 2.3 eV on Co)", "starting_structure": "a measured one from the Crystallography Open Database", "slab": {"atoms": 264, "thickness_A": 16.4, "surface_cell": {"a": 10.84, "b": 14.85, "gamma": 90.0}}}, "ground_state": {"method": "r²SCAN+U", "program": "dft", "energy_above_hull_meV_per_atom": 47, "magnetic_order": "antiferromagnetic"}, "notes_on_the_results": {"notes": ["A calculation of the band edges in HSE06 failed.", "The cut breaks 5.0 Co–O (2.08 to 2.26 Å) and 2.5 Cu–O (2.41 Å) bonds per nm², besides 5.0 Cu–O (2.61 to 2.75 Å) contacts, for the two new faces together.", "In the slab's middle, the orbitals that have a U started from the crystal's own filling. Near its faces they went on from a thinner slab's, which had started from that too. The free atoms were slightly shaken. Some or all of the outer Co ions ended in another filling than the crystal's. The outer ions' other fillings weren't searched, and one may lie lower.", "The remaining notes are on the crystal's structure and ground state.", "The crystal has moments on Cu, which has no U, and in our tests on such compounds the gap in r²SCAN+U was typically a third of HSE06's."]}, "run_times": {"this_property": ["The learned potential PET-OMat, first guess at the structure, which DFT may not use (44 atoms): 11 s on 4 vCPUs (Intel Xeon).", "The learned potential PET-OMat, screening and relaxations of candidate slabs, 6 runs: from 9 s (at most 96 atoms) to 13 min (at most 200 atoms, 9 faces) on 16 vCPUs, summing to 33 min.", "r²SCAN+U relaxation in a fixed cell, 8 runs (spin-polarised): from 1.9 min (44 atoms, 36 k-points, 6 steps) to 42 min (176 atoms, 4 k-points, cell with vacuum, 13 steps) on 16 vCPUs (AMD EPYC), summing to 1.8 h.", "r²SCAN+U relaxation in a fixed cell, 3 runs (spin-polarised, cell with vacuum): from 22 min (264 atoms, 6 k-points, 7 steps) to 81 min (176 atoms, 12 k-points, 14 steps) on 32 vCPUs (AMD EPYC), summing to 2.2 h.", "r²SCAN+U single point, 12 runs (spin-polarised): from 42 s (44 atoms, 36 k-points) to 11 min (264 atoms, 6 k-points, cell with vacuum) on 16 vCPUs (AMD EPYC), summing to 53 min.", "r²SCAN+U single point (176 atoms, 24 k-points, spin-polarised, cell with vacuum): 20 min on 32 vCPUs (AMD EPYC).", "r²SCAN+U single point with band energies, 3 runs (spin-polarised): from 35 s (44 atoms, 24 k-points, bands at 1 k-point) to 31 min (264 atoms, 6 k-points, bands at 14 k-points, cell with vacuum) on 16 vCPUs (AMD EPYC), summing to 61 min.", "HSE06 single point with band energies (44 atoms, 24 k-points, bands at 5 k-points, spin-polarised): 4.1 min on 32 vCPUs (AMD EPYC).", "HSE06 single point, out of memory, 2 runs (176 atoms, 4 k-points, spin-polarised, cell with vacuum): 95 s to 2.1 min each on 16 vCPUs (AMD EPYC).", "Together these used 151 vCPU-hours.", "These runs were for 3 cuts of its faces together."]}}